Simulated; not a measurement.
{"formula": "RbTlFeCl5", "space_group": "C2/c", "property": "electric field gradients and quadrupole couplings", "method": {"name": "r²SCAN+U+rVV10 (U = 2.5 eV on Fe)", "program": "dft", "known_error": "In our tests on 74 crystals, none a known magnet or with a U, 83 quadrupole couplings lay typically 10% from the measured ones, but small ones can be far off, and in four salts with nearly degenerate d orbitals Fe's Mössbauer splittings were mostly 1.6 to 3 times too large."}, "notes": ["The gradients are for atoms at rest. Vzz is the tensor's principal value of largest size. A coupling is the size of eQVzz/h, for the isotope's tabulated quadrupole moment Q (Stone, IAEA, INDC(NDS)-0833, 2021). A site's number counts its element's sites in the structure's order.", "Spin–orbit coupling is left out, which can move the gradients at and beside Tl. In our tests it moved some heavy elements' by next to nothing, and Bi's in Bi₂Se₃ by over half.", "We haven't compared a gradient at Tl with measurement, so the known error doesn't cover it.", "The gradients are those of the magnetic state, whose order, uneven filling of the orbitals or slight distortion can give a site a gradient or an asymmetry that the structure's symmetry forbids. Where it makes a site's atoms differ, the largest is given. An NQR line leaves out the hyperfine field of that order, which would split it.", "The remaining notes are on the crystal's structure and ground state.", "In our tests on five chlorides and bromides, the gap in r²SCAN with a U was up to 1.5 eV too narrow.", "r²SCAN+U+rVV10 can choose the wrong magnetic order, or give one to a crystal that really has none."], "caution": "The crystal's structure or ground state is in some doubt; see the notes after the results.", "structure": {"cell": {"a": 10.399, "b": 14.62, "c": 9.249, "beta": 136.04}, "sites": [["Rb", "4a", 0, 0, 0], ["Tl", "4e", 0, 0.3377, 0.25], ["Fe", "4e", 0, 0.6493, 0.25], ["Cl", "4e", 0, 0.1472, 0.25], ["Cl", "8f", 0.1943, 0.4473, 1.0153], ["Cl", "8f", 0.1427, 0.2695, 0.7008]], "relaxed_in": "r²SCAN+U+rVV10 (U = 2.5 eV on Fe)", "starting_structure": "a calculated one from the Alexandria database"}, "values": {"sites": {"Rb": {"Vzz_1e21_V_per_m2": -5.95, "asymmetry": 0.17, "isotope": "87Rb", "quadrupole_coupling_size_MHz": 19.2, "highest_NQR_line_MHz": 9.64}, "Tl": {"Vzz_1e21_V_per_m2": -27.7, "asymmetry": 0.3}, "Fe": {"Vzz_1e21_V_per_m2": 2.89, "asymmetry": 0.64}, "Cl1": {"Vzz_1e21_V_per_m2": -4.3, "asymmetry": 0.76, "Vzz_axis": "at 90° to its shortest bond (to Tl)", "isotope": "35Cl", "quadrupole_coupling_size_MHz": 8.5, "highest_NQR_line_MHz": 4.64}, "Cl2": {"Vzz_1e21_V_per_m2": 9.49, "asymmetry": 0.16, "Vzz_axis": "towards a neighbouring Fe", "isotope": "35Cl", "quadrupole_coupling_size_MHz": 18.7, "highest_NQR_line_MHz": 9.41}, "Cl3": {"Vzz_1e21_V_per_m2": 9.69, "asymmetry": 0.18, "Vzz_axis": "towards a neighbouring Fe", "isotope": "35Cl", "quadrupole_coupling_size_MHz": 19.2, "highest_NQR_line_MHz": 9.63}}}, "ground_state": {"method": "r²SCAN+U+rVV10", "program": "dft", "energy_above_hull_meV_per_atom": 74, "magnetic_order": "antiferromagnetic"}, "notes_on_the_results": {"notes": ["By Löwdin's projections, Cl1's p orbital along the axis of Vzz holds 1.93 electrons, and the two across it 1.84 each on average; Cl2's p orbital along the axis of Vzz holds 1.76 electrons, and the two across it 1.91 each on average; Cl3's p orbital along the axis of Vzz holds 1.73 electrons, and the two across it 1.89 each on average. These counts move charge from anions to cations, so they compare only between sites with like neighbours, and to about 0.03 electron. In our tests an imbalance of under 0.2 electron followed the gradient poorly.", "The remaining notes are on the crystal's structure and ground state.", "The crystal's relaxation moved far from the starting structure."]}, "run_times": {"this_property": ["r²SCAN+U+rVV10 single point with electric field gradients (16 atoms, 90 k-points, spin-polarised): 93 s on 16 vCPUs (Intel Xeon).", "r²SCAN+U+rVV10 single point (16 atoms, 90 k-points, spin-polarised): 2.6 min on 16 vCPUs (Intel Xeon).", "Together these used 67 vCPU-minutes."]}}